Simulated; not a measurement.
{"formula": "YbSnBr4", "space_group": "P2/m", "property": "refractive index and optical absorption", "method": {"name": "r²SCAN with spin–orbit coupling, by independent particles, with the shift that would give HSE06's gap without the coupling, and without excitons, local fields or phonons", "program": "dft"}, "notes": ["Optical spectrum by independent particles, in the DFT code with r²SCAN and spin–orbit coupling, on the structure that r²SCAN+rVV10 relaxed, without excitons, local fields or phonons. Each transition is smeared by 0.1 eV, which limits how well an onset is placed.", "The remaining notes are on the crystal's structure and ground state.", "r²SCAN binds trivalent Yb too weakly, by about 0.6 eV for each Yb atom beyond its usual error, and divalent YbCl₂ by 0.4, in our tests against measurement.", "r²SCAN puts ytterbium's filled 4f states too high, so the real gap may be much wider than r²SCAN's.", "The ground state's two gaps alone don't show whether spin–orbit coupling has inverted the bands.", "With spin–orbit coupling a gap in r²SCAN+rVV10 is usually too narrow, unless the bands are inverted, so it needn't be nearer the real one than the gap without."], "caution": "Some of these results are doubtful; see the notes after them.", "structure": {"cell": {"a": 6.269, "b": 4.216, "c": 7.411, "beta": 90.63}, "sites": [["Yb", "1a", 0, 0, 0], ["Sn", "1f", 0, 0.5, 0.5], ["Br", "2m", 0.262, 0, 0.3213], ["Br", "2n", 0.2535, 0.5, 0.8446]], "relaxed_in": "r²SCAN+rVV10", "starting_structure": "a calculated one from the Open Quantum Materials Database"}, "values": {"refractive_index_at_589_nm": null, "onset_of_direct_absorption_at_1_per_μm_eV": null}, "ground_state": {"method": "r²SCAN+rVV10", "program": "dft", "energy_above_hull_meV_per_atom": 52, "magnetic_order": "none"}, "notes_on_the_results": {"notes": ["Since the unshifted direct gap with the coupling is so narrow, none of the figures in these notes is given as a value.", "Every transition is moved up by 1.83 eV, which without the coupling would make the least direct gap 2.20 eV, as in HSE06. The coupling narrows r²SCAN's least direct gap by 0.28 eV, to 0.08 eV, which the shift makes 1.92 eV. The band gap is taken as 1.92 eV too, since the change in r²SCAN's would leave the one in HSE06 at 1.93 eV, above that direct gap.", "Averaged over polarisations, absorption reaches 1 per μm (10⁴ cm⁻¹) at 1.92 eV, which is at the band gap of 1.92 eV, and 10 per μm at 2.04 eV. At 589 nm (2.10 eV) it is 18 per μm. The value at 589 nm is rough: near that height above the edge, a sum on this k-mesh without the coupling is up to 60% off the converged absorption. The absorption that is given below without the coupling is the converged one.", "All polarisations reach 1 per μm together, at 1.92 eV.", "Up to 9 eV, the mean ε₂, smoothed by 0.1 eV, has peaks of 4.6 at 2.2 eV, 0.51 at 4.1 eV, 5.0 at 6.2 eV and 6.8 at 7.4 eV.", "With the ions held, the mean permittivity is 4.73 in the static limit, for a long-wave index of 2.17 and a birefringence of 0.292. At 589 nm the mean refractive index is 2.90 (1.93 along a, 3.30 along b and 3.28 along c), with a birefringence of 1.377. That photon's energy lies above the direct gap, so the index there is the real part of a complex one, and can change fast with the wavelength. The mean index doesn't rise from 656 nm to 486, where it is 2.71 and 1.84, so it has no Abbe number.", "Sunlight (AM1.5G) offers 16.6 mA/cm² above the band gap of 1.92 eV, of which a film 500 nm thick on a mirror, with no reflection at its front, absorbs 16.5. With only the radiative loss of a perfect absorber with that gap, the film's efficiency would be 24.6%.", "Without the coupling, by the same functional and shift, absorption would reach 1 per μm at 2.27 eV, which is 0.07 eV above its band gap of 2.20 eV; the spread between polarisations would be 0.09 eV; the index at 589 nm would be 2.21; the film's efficiency would be 16.9%.", "Local fields would lower the index and the absorption most for light polarised perpendicular to its layers. The shift exceeds the unshifted direct gap with the coupling, so the strength of the absorption near the edge is uncertain. With the coupling the unshifted direct gap is under 0.15 eV. In this sum one k-point at so narrow a gap stands for its whole cell of the mesh, or is missed, so the absorption near the edge and the permittivity can be out several times over. r²SCAN misplaces the f levels of Yb, so the transitions from or to them are unreliable."], "on_the_method": {"known_error": "Our tests don't cover a spectrum that fails its checks."}}, "run_times": {"this_property": ["r²SCAN single point, 2 runs (6 atoms): 6 s (48 k-points) and 22 s (200 k-points) on 4 vCPUs (Intel Xeon).", "r²SCAN single point with band energies (6 atoms, 120 k-points, bands at 192 k-points): 7 s on 16 vCPUs (Intel Xeon).", "r²SCAN single point with band energies (6 atoms, 120 k-points, bands at 21 k-points): 20 s on 4 vCPUs (Intel Xeon).", "HSE06 single point with band energies (6 atoms, 105 k-points, bands at 10 k-points): 4.5 min on 16 vCPUs (Intel Xeon).", "r²SCAN+SOC single point with band energies (6 atoms, 90 k-points, with a search for the band edges over many further k-points): 9 s on 16 vCPUs (Intel Xeon).", "r²SCAN+SOC ground state and band symmetries (6 atoms, 96 k-points): 45 s on 16 vCPUs (Intel Xeon).", "r²SCAN+SOC single point with independent-particle optics (6 atoms, 300 k-points, 2,400-point k-mesh for the optics, 80 empty bands): 46 min on 16 vCPUs (Intel Xeon).", "r²SCAN single point with independent-particle optics (6 atoms, 300 k-points, 2,400-point k-mesh for the optics, 73 bands): 49 s on 16 vCPUs (Intel Xeon).", "r²SCAN single point with independent-particle optics (6 atoms, 168 k-points, 84-point k-mesh for the optics, 73 bands, k·p interpolation between the k-points): 70 s on 4 vCPUs (Intel Xeon).", "Together these used 14 vCPU-hours."]}}